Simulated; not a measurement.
{"formula": "Bi12TiO20", "space_group": "I23", "property": "shifts of the vibrations at Γ with pressure", "method": {"name": "harmonic modes at Γ, from force constants by perturbation theory in r²SCAN, in cells with 2% less and more volume, with the shape and atoms relaxed", "program": "The DFT code, with our own scripts for the modes and their slopes", "known_error": "In our tests on 14 insulators without moments, half of 62 measured slopes, all under 10 cm⁻¹ per GPa, were met within 0.4, and nine in ten within 1.1."}, "notes": ["A Grüneisen parameter is −d ln ν/d ln V, and a slope is that times the frequency over the bulk modulus, both at zero pressure and 0 K.", "Under 50 cm⁻¹ neither a Grüneisen parameter nor a slope counts as a value, since a small error in the forces can change them much.", "In our tests, two codes' Grüneisen parameters differed by up to 0.15 for lines above 170 cm⁻¹, and mostly by up to 0.4 for those from 90 to 150, and none under 90 was compared. For a line near 90 cm⁻¹ that pressure softens fast, they were −5.9 and −4.4.", "Polar modes are taken at their transverse frequencies.", "The vibrations are calculated without spin–orbit coupling, which can shift them with such heavy atoms.", "The remaining notes are on the crystal's structure and ground state.", "With spin–orbit coupling a gap in r²SCAN is usually too narrow, so it needn't be nearer the real one than the gap without."], "caution": "The crystal's structure or ground state is in some doubt; see the notes after the results.", "structure": {"cell": {"a": 10.216}, "sites": [["Bi", "24f", 0.0159, 0.1769, 0.3189], ["Ti", "2a", 0, 0, 0], ["O", "8c", 0.1932, 0.1932, 0.1932], ["O", "8c", 0.3967, 0.3967, 0.3967], ["O", "24f", 0.0125, 0.3667, 0.7479]], "relaxed_in": "r²SCAN", "starting_structure": "a calculated one from the Materials Project"}, "values": {"highest_mode_slope_cm-1_per_GPa": 5.1, "highest_mode_gruneisen_parameter": 0.44, "least_gruneisen_parameter_of_modes_from_50_cm-1": 0.12, "modes": [{"frequency_cm-1": 43, "symmetry": "T", "allowed_in": "Raman and infrared", "gruneisen_parameter": null, "slope_cm-1_per_GPa": null, "kinetic_energy_and_motion": "Bi 94%"}, {"frequency_cm-1": 49, "symmetry": "T", "allowed_in": "Raman and infrared", "gruneisen_parameter": null, "slope_cm-1_per_GPa": null, "kinetic_energy_and_motion": "Bi 91%"}, {"frequency_cm-1": 55, "symmetry": "T", "allowed_in": "Raman and infrared", "gruneisen_parameter": 2.3, "slope_cm-1_per_GPa": 2.0, "kinetic_energy_and_motion": "Bi 95%"}, {"frequency_cm-1": 63, "symmetry": "A", "allowed_in": "Raman", "gruneisen_parameter": 1.4, "slope_cm-1_per_GPa": 1.4, "kinetic_energy_and_motion": "Bi 90%"}, {"frequency_cm-1": 67, "symmetry": "E", "allowed_in": "Raman", "gruneisen_parameter": 1.9, "slope_cm-1_per_GPa": 2.1, "kinetic_energy_and_motion": "Bi 97%"}, {"frequency_cm-1": 85, "symmetry": "T", "allowed_in": "Raman and infrared", "gruneisen_parameter": 1.6, "slope_cm-1_per_GPa": 2.2, "kinetic_energy_and_motion": "Bi 90%"}, {"frequency_cm-1": 86, "symmetry": "E", "allowed_in": "Raman", "gruneisen_parameter": 1.4, "slope_cm-1_per_GPa": 1.9, "kinetic_energy_and_motion": "Bi 95%"}, {"frequency_cm-1": 87, "symmetry": "A", "allowed_in": "Raman", "gruneisen_parameter": 0.7, "slope_cm-1_per_GPa": 0.9, "kinetic_energy_and_motion": "Bi 80%, O 20%"}, {"frequency_cm-1": 96, "symmetry": "T", "allowed_in": "Raman and infrared", "gruneisen_parameter": 1.8, "slope_cm-1_per_GPa": 2.9, "kinetic_energy_and_motion": "Bi 87%"}, {"frequency_cm-1": 104, "symmetry": "T", "allowed_in": "Raman and infrared", "gruneisen_parameter": 0.6, "slope_cm-1_per_GPa": 1.1, "kinetic_energy_and_motion": "Bi 70%, O 27%"}, {"frequency_cm-1": 111, "symmetry": "T", "allowed_in": "Raman and infrared", "gruneisen_parameter": 0.7, "slope_cm-1_per_GPa": 1.3, "kinetic_energy_and_motion": "Bi 90%"}, {"frequency_cm-1": 123, "symmetry": "T", "allowed_in": "Raman and infrared", "gruneisen_parameter": 2.1, "slope_cm-1_per_GPa": 4.2, "kinetic_energy_and_motion": "O 47%, Bi 28%, Ti 25%; shifts TiO₄ groups"}, {"frequency_cm-1": 128, "symmetry": "E", "allowed_in": "Raman", "gruneisen_parameter": 1.0, "slope_cm-1_per_GPa": 2.0, "kinetic_energy_and_motion": "Bi 92%"}, {"frequency_cm-1": 128, "symmetry": "T", "allowed_in": "Raman and infrared", "gruneisen_parameter": 1.1, "slope_cm-1_per_GPa": 2.3, "kinetic_energy_and_motion": "Bi 83%, O 16%"}, {"frequency_cm-1": 145, "symmetry": "A", "allowed_in": "Raman", "gruneisen_parameter": 1.5, "slope_cm-1_per_GPa": 3.4, "kinetic_energy_and_motion": "Bi 78%, O 22%"}, {"frequency_cm-1": 163, "symmetry": "T", "allowed_in": "Raman and infrared", "gruneisen_parameter": 2.6, "slope_cm-1_per_GPa": 6.8, "kinetic_energy_and_motion": "O 88%; turns TiO₄ groups"}, {"frequency_cm-1": 166, "symmetry": "A", "allowed_in": "Raman", "gruneisen_parameter": 1.1, "slope_cm-1_per_GPa": 2.9, "kinetic_energy_and_motion": "O 73%, Bi 27%"}, {"frequency_cm-1": 187, "symmetry": "T", "allowed_in": "Raman and infrared", "gruneisen_parameter": 1.0, "slope_cm-1_per_GPa": 3.0, "kinetic_energy_and_motion": "O 94%"}, {"frequency_cm-1": 205, "symmetry": "T", "allowed_in": "Raman and infrared", "gruneisen_parameter": 0.92, "slope_cm-1_per_GPa": 3.0, "kinetic_energy_and_motion": "O 79%, Bi 21%"}, {"frequency_cm-1": 225, "symmetry": "E", "allowed_in": "Raman", "gruneisen_parameter": 0.7, "slope_cm-1_per_GPa": 2.5, "kinetic_energy_and_motion": "O 96%"}, {"frequency_cm-1": 229, "symmetry": "T", "allowed_in": "Raman and infrared", "gruneisen_parameter": 0.93, "slope_cm-1_per_GPa": 3.4, "kinetic_energy_and_motion": "O 91%"}, {"frequency_cm-1": 261, "symmetry": "T", "allowed_in": "Raman and infrared", "gruneisen_parameter": 0.62, "slope_cm-1_per_GPa": 2.6, "kinetic_energy_and_motion": "O 88%"}, {"frequency_cm-1": 266, "symmetry": "A", "allowed_in": "Raman", "gruneisen_parameter": 0.32, "slope_cm-1_per_GPa": 1.4, "kinetic_energy_and_motion": "O 88%"}, {"frequency_cm-1": 293, "symmetry": "E", "allowed_in": "Raman", "gruneisen_parameter": 1.09, "slope_cm-1_per_GPa": 5.1, "kinetic_energy_and_motion": "O 98%"}, {"frequency_cm-1": 301, "symmetry": "T", "allowed_in": "Raman and infrared", "gruneisen_parameter": 0.67, "slope_cm-1_per_GPa": 3.3, "kinetic_energy_and_motion": "O 89%"}, {"frequency_cm-1": 305, "symmetry": "T", "allowed_in": "Raman and infrared", "gruneisen_parameter": 0.91, "slope_cm-1_per_GPa": 4.5, "kinetic_energy_and_motion": "O 88%"}, {"frequency_cm-1": 324, "symmetry": "A", "allowed_in": "Raman", "gruneisen_parameter": 0.78, "slope_cm-1_per_GPa": 4.1, "kinetic_energy_and_motion": "O 91%; stretches Bi–O"}, {"frequency_cm-1": 355, "symmetry": "T", "allowed_in": "Raman and infrared", "gruneisen_parameter": 0.7, "slope_cm-1_per_GPa": 4.0, "kinetic_energy_and_motion": "O 95%; stretches Bi–O"}, {"frequency_cm-1": 359, "symmetry": "E", "allowed_in": "Raman", "gruneisen_parameter": 0.66, "slope_cm-1_per_GPa": 3.9, "kinetic_energy_and_motion": "O 95%; stretches Bi–O"}, {"frequency_cm-1": 375, "symmetry": "T", "allowed_in": "Raman and infrared", "gruneisen_parameter": 0.69, "slope_cm-1_per_GPa": 4.2, "kinetic_energy_and_motion": "O 93%; stretches Bi–O"}, {"frequency_cm-1": 450, "symmetry": "E", "allowed_in": "Raman", "gruneisen_parameter": 0.92, "slope_cm-1_per_GPa": 6.7, "kinetic_energy_and_motion": "O 98%; stretches Bi–O"}, {"frequency_cm-1": 455, "symmetry": "T", "allowed_in": "Raman and infrared", "gruneisen_parameter": 0.6, "slope_cm-1_per_GPa": 4.5, "kinetic_energy_and_motion": "O 97%; stretches Bi–O"}, {"frequency_cm-1": 486, "symmetry": "T", "allowed_in": "Raman and infrared", "gruneisen_parameter": 0.5, "slope_cm-1_per_GPa": 3.9, "kinetic_energy_and_motion": "O 96%; stretches Bi–O"}, {"frequency_cm-1": 524, "symmetry": "T", "allowed_in": "Raman and infrared", "gruneisen_parameter": 0.3, "slope_cm-1_per_GPa": 2.5, "kinetic_energy_and_motion": "O 96%; stretches Bi–O"}, {"frequency_cm-1": 551, "symmetry": "A", "allowed_in": "Raman", "gruneisen_parameter": 0.22, "slope_cm-1_per_GPa": 1.9, "kinetic_energy_and_motion": "O 97%; stretches Bi–O"}, {"frequency_cm-1": 566, "symmetry": "T", "allowed_in": "Raman and infrared", "gruneisen_parameter": 0.22, "slope_cm-1_per_GPa": 2.0, "kinetic_energy_and_motion": "O 92%; stretches Bi–O"}, {"frequency_cm-1": 594, "symmetry": "T", "allowed_in": "Raman and infrared", "gruneisen_parameter": 0.12, "slope_cm-1_per_GPa": 1.2, "kinetic_energy_and_motion": "O 91%; stretches Bi–O"}, {"frequency_cm-1": 628, "symmetry": "E", "allowed_in": "Raman", "gruneisen_parameter": 0.15, "slope_cm-1_per_GPa": 1.5, "kinetic_energy_and_motion": "O 96%; stretches Bi–O"}, {"frequency_cm-1": 666, "symmetry": "T", "allowed_in": "Raman and infrared", "gruneisen_parameter": 0.41, "slope_cm-1_per_GPa": 4.5, "kinetic_energy_and_motion": "O 72%, Ti 27%; stretches Ti–O antisymmetrically"}, {"frequency_cm-1": 718, "symmetry": "A", "allowed_in": "Raman", "gruneisen_parameter": 0.44, "slope_cm-1_per_GPa": 5.1, "kinetic_energy_and_motion": "O 100%; stretches Ti–O symmetrically"}], "bulk_modulus_GPa": 62}, "ground_state": {"method": "r²SCAN", "program": "dft", "energy_above_hull_meV_per_atom": 0, "magnetic_order": "none"}, "notes_on_the_results": {"notes": ["A separate calculation of its harmonic spectrum, by frozen waves, found no imaginary mode at its own wavevectors.", "The remaining notes are on the crystal's structure and ground state.", "The ground state's band edges weren't searched for again with spin–orbit coupling, so its gap with that may be too wide.", "Without spin–orbit coupling, a wide gap in r²SCAN of an oxide of Bi is typically within about 10% of the measured edge of absorption."]}, "run_times": {"this_property": ["r²SCAN relaxation in a fixed cell, 3 runs (33 atoms, 5×5×5 k-mesh): from 24 s (1 step) to 69 s (6 steps) on 16 vCPUs (AMD EPYC), summing to 2.7 min.", "r²SCAN DFPT Γ-point phonons with their ground state, 3 runs (33 atoms, 3×3×3 k-mesh): 2.2 to 2.3 min each on 16 vCPUs (AMD EPYC), summing to 6.8 min.", "Together these used 2.5 vCPU-hours."]}}